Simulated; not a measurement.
{"title": "Selective deposition: a molecule's loss from a full layer of aniline on bare cubic TaN(100), distorted, by H₂ [hydrogen]", "notation": "A star marks what is bound to the surface. Where an atom or a bond is called the face's, it may be the layer's.", "scope": "Only a few sorts of loss were searched, and “the by-product” is whatever leaves the layer. The co-reactant has to react within the layer. Any that splits elsewhere on the metal and diffuses in is left out. No other isomer of what leaves was searched.", "series": [{"series": "Selective deposition: a molecule's loss from a layer of aniline on each surface, by H₂ [hydrogen]", "what_changes": "the surface"}, {"series": "Selective deposition: a molecule's loss from a layer of each inhibitor on bare cubic TaN(100), distorted, by H₂ [hydrogen]", "what_changes": "the inhibitor"}, {"series": "Selective deposition: a molecule's loss from a layer of aniline on bare cubic TaN(100), distorted, by each co-reactant", "what_changes": "the co-reactant"}], "method": {"slab": "The slab was cut from the bulk crystal, with 3 atomic layers. The lowest is held at the bulk's places. The best arrangements from annealing with the learned potential PET-MAD-S were at most 0.01 eV lower in DFT. It carries a layer of C₆H₆N from aniline, held by C–Ta and N–Ta bonds (aniline → C₆H₆N* + ½ H₂), with 6 in the cell, or 3.9 per nm². Learned potentials proposed that packing, and it's full by our own criterion. For each sort of loss up to three molecules were tried, from the half that the potential finds better held (or the nearest pairs, for a disulfide), and the easiest is given. A weaker one may go sooner, and the last ones later. For this record DFT relaxed all but the 32 held atoms of the slab's 174 (Ta₄₈C₃₆H₃₆N₅₄), in a periodic cell of 12.41 by 12.41 Å at 90° (1.54 nm²) that is 25 Å high.", "dft": "Plane-wave PAW DFT, with a cutoff of 510 eV (around which the plane waves fade out), a 3×3 mesh of k-points centred on Γ, Gaussian smearing of 0.2 eV and a dipole correction. Each gas is one molecule in a box, at the same cutoff. Structures were converged on r²SCAN+rVV10's own forces, to 0.03 eV/Å unless a doubt says otherwise, by our optimiser, in which a learned potential only chooses the next point. Each energy is then a single point with a search for lower electronic states, magnetic ones included. The values in optB88-vdW, rev-vdW-DF2 and RPBE are such single points on r²SCAN+rVV10's structures, and not those methods' own minima or saddles. RPBE has no dispersion term, so can put a state that dispersion binds, as it does a large adsorbed molecule, far too high.", "search_for_poses": "The bound state is the lowest unreacted one that the searches for reactions met, so only places near the reacting sites were tried.", "search_for_reactions": "The sorts of reaction were chosen by rule, from the molecule's groups and the face's sites. Each was searched with the potential PET-MAD (PET-MAD-S 1.6, learned from r²SCAN without spin), with D3(BJ) added, from many docked starts at a few sites of each kind, by climbing from half-made bonds and by driving them. It would flatten this face, so its forces on the face's atoms were shifted to vanish at DFT's structure. DFT followed the likeliest paths of the likeliest sorts, going by their tops and by how firmly their products are held. A product is its own path's, and a lower one may lie at another site. A saddle has a negative curvature in DFT, and was followed down on both sides. No barrier was searched for between the gas, the bound state and a path's own start. A lower path, or another reaction altogether, may exist.", "states": "All of these are r²SCAN+rVV10's, unless a key names another method. An atom's number is its place in the cell, and a bonded neighbour is any atom within about 1.3 times the sum of the covalent radii, which at a saddle can be a mere contact. Energies count from the surface before the step, with any arriving gas far away. An imaginary wavenumber is from DFT's curvature along a direction that the optimiser's model gave, so its size is a lower limit. Atoms' moments are Hirshfeld's. Where a molecule has no bound empty level, its LUMO is a state of its box. A d band's centre is taken from 10 eV below the Fermi level to 5 eV above. The dipole is the whole cell's, and is positive where its positive end is on top. Lists of vibrations hold the other atoms still, and so can give a smaller imaginary one. Positions are those of the molecule and the atoms that hold it, with the vacuum along +z."}, "known_errors": ["This method's transition states missed our check against measurements: r²SCAN+rVV10 put 18 of 19, mostly of small molecules on silicon and metals, lower against the gas than experiments do, and was off by 0.38 eV on average (76% of their mean size, or 3.7 decades in a rate at 250 °C), and rev-vdW-DF2 by 0.30 eV (59%). A second check judged r²SCAN+rVV10's mean errors by pass marks that we fixed beforehand. Its measurements are mostly of small molecules, and its desorptions mostly of weakly bound ones, near 200 K. The 55 free-energy barriers to desorption from metals were 22% off, mostly too high, which passes, but is no better than guessing one value for all (rev-vdW-DF2 was 30% off, mostly too low, and misses). Without Au and Ag r²SCAN+rVV10's error is 32%, which would miss. The 31 on bare oxides and graphite were 18% off, which passes (rev-vdW-DF2 was 29% off, and misses). The 20 prefactors of desorption were 1.5 decades off, mostly too high, which only just passes, but is no better than guessing one value for all. The 16 free-energy barriers to a first reaction on metals were 26% off, mostly too low, which misses (rev-vdW-DF2 was 26% off, mostly too low, and misses). The 14 free-energy barriers to a layer's decomposition on metals were 51% off, mostly too high, which misses, and is no better than guessing one value for all (rev-vdW-DF2 was 50% off, and misses). The worst was four times too high, in a perfect layer that left its fragments no free site, and 3 more layers gave no value. The 10 chances that a precursor reacts at a collision were 4.2 decades off, too high in 8, which misses, and is no better than guessing one value for all (rev-vdW-DF2 was 4.0 decades off, too high in 8, and misses). About half of those references are our estimates from the dose that saturates a face, whereas the calculation is for its best site. The 12 chances that H₂ or CH₄ reacts at a collision with a metal were 1.6 decades off, too high in 12, which passes (rev-vdW-DF2 was 1.0 decades off, too high in 10, and passes). The 43 full layers' densities were 27% off, which misses. On metals the outcome was right for 42 of 43 molecules that react on heating, and 18 of 27 that leave whole, which misses. Another 5 of its slowest cases hadn't ended. No rate was checked for a precursor of Mo, Ru or Hf, on a native oxide, or for any precursor on a layer.", "Outside the rates, energies are electronic ones, extrapolated to no smearing, with no zero-point, thermal or entropy terms and no spin–orbit coupling. They hold for this slab and coverage, and the slab's size wasn't varied for this case.", "The layer is one small, perfect patch, and its neighbours' rearranging adds noise to every energy. A molecule beside a gap, a step or an earlier loss may go much sooner. One that has made further bonds to the face or to its neighbours, which this layer leaves out, may go much later.", "These are calculated steps on ideal slabs, and no forecast of whether or where a film grows, even where the methods agree. A rule that we built on such steps called 22 of 50 published cases of selective deposition rightly (44%), where always saying “no selectivity” gets 25.", "The TaN(100) slab isn't in its lowest form. The values here count from the slab as it was prepared, unless they say otherwise. We didn't test whether a state has taken a lower form.", "Our TaN(100) has only three planes, which may be too few. "], "doubts": ["Real cubic TaN has vacancies. This perfect, thin slab distorts, which lifts one top N in four and lowers the energy by about 0.17 eV for each top Ta. That pattern is this cell's, not a measured one, and an adsorbate can change it.", "Some of these results are doubtful; see the notes after them."], "binding": {"reference": "The binding counts from another form of the surface, 0.05 eV above the prepared one in r²SCAN+rVV10, which was met in this search, so that the surface's own rearrangement isn't taken for binding. “The surface alone” below is that form, whose levels and dipole can differ from the prepared one's.", "value": {"quantity": "adsorption energy, which is negative where it binds. With its sign turned it's the barrier to desorption, if none lies in the way of adsorption", "eV": {"r²SCAN+rVV10": -0.29, "optB88-vdW": -0.21, "rev-vdW-DF2": -0.22, "RPBE": 0.19}, "agreement": "The slab's 3 methods with dispersion agree on the sign, and span 0.08 eV, or 28% of r²SCAN+rVV10's value. RPBE, without dispersion, has the opposite sign to r²SCAN+rVV10."}, "held_by": "2 bonds between its H and the face's Ta", "shortest_distances_Å": {"its H to the face's Ta": 2.09}, "its_most_stretched_bond": "H–H, by 5%", "states": {"the surface alone": {"bonded_neighbours_Å": {"Ta75": "N59 2.10, N86 2.17, N90 2.18, N87 2.21, N91 2.23"}, "bader_charges_e": {"Ta75": 1.93}, "moments_muB": {"cell": 0.36, "Ta75": -0.08}, "work_function_eV": 2.5, "d_band_centres_from_the_fermi_level_eV": {"Ta75": -0.23}, "cell's_moment_by_method_muB": {"r²SCAN+rVV10": 0.4, "rev-vdW-DF2": 0.4, "optB88-vdW": 0.4, "RPBE": 0.2}, "dipole_e_Å": 0.86}, "the free molecule": {"bonded_neighbours_Å": {"H175": "H176 0.74", "H176": "H175 0.74"}, "bader_charges_e": {"H175": 0.0, "H176": 0.0}, "homo_lumo_gap_eV": {"r²SCAN+rVV10": 10.91}}, "the bound molecule": {"bonded_neighbours_Å": {"Ta75": "H176 2.09, H175 2.10, N86 2.17, N90 2.19, N59 2.21, N87 2.23, N91 2.27", "H175": "H176 0.78, Ta75 2.10", "H176": "H175 0.78, Ta75 2.09"}, "bader_charges_e": {"Ta75": 1.86, "H175": -0.02, "H176": 0.01, "sum over the atoms from the gas": -0.01}, "moments_muB": {"cell": -0.91, "Ta75": 0.0, "H175": 0.0, "H176": 0.0}, "work_function_eV": 2.46, "dipole_e_Å": 0.84}}, "vibrations": {"method": "r²SCAN+rVV10, harmonic, with imaginary wavenumbers written as negative", "moving_atoms": "H2", "zero_point_energy_less_the_reactants_eV": 0.16, "wavenumbers_per_cm": [3820, 1190, 733, 508, 410, 335]}, "positions_Å": "N59 10.89 -1.36 8.05; Ta75 10.81 -1.66 10.23; N86 9.28 -3.19 10.44; N87 9.35 0.02 10.35; N90 12.48 -3.05 10.52; N91 12.30 0.03 10.47; H175 11.04 -1.95 12.29; H176 10.27 -1.90 12.23"}, "notes_on_the_binding": ["In optB88-vdW the atoms' moments differ much from r²SCAN+rVV10's in the surface alone.", "In rev-vdW-DF2 the atoms' moments differ much from r²SCAN+rVV10's in the surface alone and the bound molecule.", "RPBE's values are less sure, since the program warned of the surface alone (changed order, unconfirmed state)."], "reactions": [{"sort": "the group's replacement by the co-reactant", "equation": "C₆H₆N* + H₂ → aniline + H*", "reacting_bonds": {"where_the_path's_search_began": "at a Ta atom bonded to one C and five N, for the first molecule that was tried", "bonds_to_form": ["H176–C116"], "bonds_to_break": ["H175–H176"], "pairs_that_the_search_drew_together": ["H175–Ta66"], "bonds_free_to_break_or_stay": ["N110–Ta67", "C116–Ta66"]}, "outcome": "One saddle was found on the path.", "doubts": ["Some of these results are doubtful; see the notes after them."], "reference": "Its energies count from another form of the surface, 0.05 eV above the prepared one in r²SCAN+rVV10.", "values": [{"quantity": "barrier, from the bound molecule to the highest saddle", "eV": {"r²SCAN+rVV10": 0.74, "optB88-vdW": 0.7, "rev-vdW-DF2": 0.61, "RPBE": 0.71}, "agreement": "The slab's 3 methods with dispersion span 0.13 eV, or 18% of r²SCAN+rVV10's value."}, {"quantity": "energy of the highest saddle, from the reactants apart", "eV": {"r²SCAN+rVV10": 0.45, "optB88-vdW": 0.48, "rev-vdW-DF2": 0.39, "RPBE": 0.89}, "agreement": "The slab's 3 methods with dispersion agree on the sign, and span 0.09 eV, or 20% of r²SCAN+rVV10's value. RPBE, without dispersion, has the same sign as r²SCAN+rVV10."}, {"quantity": "reaction energy with all the products on the surface, from the reactants apart", "eV": {"r²SCAN+rVV10": -0.61, "optB88-vdW": -0.57, "rev-vdW-DF2": -0.58, "RPBE": -0.31}, "agreement": "The slab's 3 methods with dispersion agree on the sign, and span 0.04 eV, or 7% of r²SCAN+rVV10's value. RPBE, without dispersion, has the same sign as r²SCAN+rVV10."}, {"quantity": "reaction energy with the by-product in the gas, from the reactants apart", "eV": {"r²SCAN+rVV10": 1.48, "optB88-vdW": 1.47, "rev-vdW-DF2": 1.26, "RPBE": -0.83}, "agreement": "The slab's 3 methods with dispersion agree on the sign, and span 0.22 eV, or 15% of r²SCAN+rVV10's value. RPBE, without dispersion, has the opposite sign to r²SCAN+rVV10."}, {"quantity": "desorption energy of the by-product, which includes the surface's relaxation afterwards, with no barrier searched for", "eV": {"r²SCAN+rVV10": 2.1, "optB88-vdW": 2.04, "rev-vdW-DF2": 1.84, "RPBE": -0.52}, "agreement": "The slab's 3 methods with dispersion agree on the sign, and span 0.26 eV, or 12% of r²SCAN+rVV10's value. RPBE, without dispersion, has the opposite sign to r²SCAN+rVV10."}], "notes": ["The path was built on another form of the surface, to which the potential relaxed it. In DFT that lies 0.05 eV above the prepared one, whose place it takes as the reference.", "In optB88-vdW the atoms' moments differ much from r²SCAN+rVV10's in the surface before the step, the saddle, the path's end and the surface after the step.", "In rev-vdW-DF2 the atoms' moments differ much from r²SCAN+rVV10's in the surface before the step, the saddle, the path's end, the adsorbed complex and the surface after the step.", "RPBE's values are less sure, since the program warned of the surface before the step, the path's end and the surface after the step (changed order, unconfirmed state)."], "states": [{"state": "the path's start", "is": "a minimum", "energy_eV": 0.07, "lengths_Å": {"H176–C116": 2.64, "H175–H176": 0.78, "H175–Ta66": 3.68, "N110–Ta67": 2.23, "C116–Ta66": 2.25}, "other_bonds_since_the_reactants": "Ta70–H175 and Ta70–H176 formed"}, {"state": "the saddle", "is": "a saddle", "energy_eV": 0.45, "lengths_Å": {"H176–C116": 1.54, "H175–H176": 1.0, "H175–Ta66": 3.09, "N110–Ta67": 2.24, "C116–Ta66": 2.35}, "angles_deg": {"H175–H176–C116": 160, "Ta66–C116–H176": 72}, "imaginary_wavenumber_per_cm": 1055, "bonded_neighbours_Å": {"Ta66": "N81 2.19, N94 2.23, N82 2.23, N93 2.29, N50 2.29, C116 2.35", "Ta67": "N82 2.14, N83 2.18, N94 2.19, N51 2.21, N95 2.23, N110 2.24", "N110": "H117 1.02, H118 1.03, C111 1.45, Ta67 2.24", "C116": "C115 1.41, C111 1.42, Ta66 2.35", "H175": "Ta70 1.95", "H176": "none"}, "bader_charges_e": {"Ta66": 1.93, "Ta67": 2.08, "N110": -1.18, "C116": -0.36, "H175": -0.39, "H176": 0.22}, "moments_muB": {"cell": 0.83, "Ta66": 0.0, "Ta67": -0.01, "N110": 0.0, "C116": 0.0, "H175": 0.0, "H176": 0.0}, "work_function_eV": 2.46, "dipole_e_Å": 0.85, "other_bonds_since_the_reactants": "Ta70–H175 formed"}, {"state": "the path's end", "is": "a minimum", "energy_eV": -0.61, "lengths_Å": {"H176–C116": 1.09, "H175–H176": 2.16, "H175–Ta66": 3.56, "N110–Ta67": 2.3, "C116–Ta66": 3.15}, "bonded_neighbours_Å": {"Ta66": "N50 2.09, N81 2.16, N82 2.21, N94 2.22, N93 2.25", "Ta67": "N83 2.16, N82 2.17, N94 2.18, N51 2.22, N95 2.26, N110 2.30", "N110": "H117 1.02, H118 1.03, C111 1.44, Ta67 2.30", "C116": "H176 1.09, C115 1.39, C111 1.39", "H175": "Ta70 1.81", "H176": "C116 1.09"}, "bader_charges_e": {"Ta66": 1.93, "Ta67": 2.04, "N110": -1.18, "C116": -0.08, "H175": -0.5, "H176": 0.06}, "moments_muB": {"cell": 0.08, "Ta66": -0.06, "Ta67": -0.02, "N110": 0.0, "C116": 0.0, "H175": 0.0, "H176": 0.0}, "work_function_eV": 2.47, "dipole_e_Å": 0.88, "other_bonds_since_the_reactants": "Ta70–H175 formed"}, {"state": "the surface after the step", "is": "a minimum", "lengths_Å": {"H175–Ta66": 3.59}, "bonded_neighbours_Å": {"Ta66": "N50 2.08, N81 2.15, N82 2.17, N94 2.20, N93 2.26", "Ta67": "N51 2.09, N83 2.12, N82 2.17, N94 2.20, N95 2.26", "H175": "Ta70 1.80"}, "bader_charges_e": {"Ta66": 1.93, "Ta67": 1.96, "H175": -0.5}, "moments_muB": {"cell": -0.17, "Ta66": -0.11, "Ta67": -0.06, "H175": 0.0}, "work_function_eV": 2.74, "cell's_moment_by_method_muB": {"r²SCAN+rVV10": 0.2, "rev-vdW-DF2": 0.1, "optB88-vdW": 0.1, "RPBE": 0.0}, "dipole_e_Å": 0.68, "other_bonds_since_the_reactants": "Ta70–H175 formed"}, {"state": "the leaving gas", "is": "a molecule of C₆H₇N", "lengths_Å": {"H176–C116": 1.08}, "bonded_neighbours_Å": {"N110": "H117 1.01, H118 1.01, C111 1.39", "C116": "H176 1.08, C115 1.39, C111 1.40", "H176": "C116 1.08"}, "bader_charges_e": {"N110": -1.15, "C116": -0.02, "H176": 0.0}, "homo_lumo_gap_eV": {"r²SCAN+rVV10": 4.29}}], "vibrations_at_its_top": {"method": "r²SCAN+rVV10, harmonic, with imaginary wavenumbers written as negative", "moving_atoms": "C6H8N", "zero_point_energy_less_the_reactants_eV": 0.06, "wavenumbers_per_cm": [3419, 3292, 3235, 3169, 3148, 3138, 1604, 1586, 1562, 1481, 1478, 1447, 1354, 1308, 1257, 1216, 1198, 1174, 1167, 1135, 1107, 1062, 1004, 995, 959, 892, 855, 818, 763, 739, 727, 648, 622, 578, 555, 470, 424, 288, 246, 190, 174, 131, 110, 83, -1057]}, "positions_Å": {"the saddle": "N50 4.64 7.57 8.07; N51 4.67 11.05 8.06; Ta66 4.70 7.83 10.35; Ta67 4.68 10.79 10.25; Ta70 7.61 7.71 10.29; N81 6.11 6.16 10.48; N82 6.29 9.40 10.43; N83 6.12 12.41 10.49; N93 3.11 6.19 10.41; N94 3.05 9.33 10.38; N95 3.15 12.40 10.43; N110 4.67 10.70 12.49; C111 4.43 9.47 13.21; C112 3.84 9.60 14.46; C113 3.61 8.50 15.27; C114 3.98 7.24 14.80; C115 4.53 7.12 13.53; C116 4.77 8.21 12.66; H117 4.02 11.41 12.83; H118 5.61 11.03 12.73; H119 3.56 10.59 14.81; H120 3.15 8.62 16.24; H121 3.83 6.35 15.41; H122 4.80 6.14 13.18; H175 7.17 7.65 12.20; H176 6.20 7.92 12.18", "the surface after the step": "N50 4.65 7.56 8.13; N51 4.63 11.05 8.13; Ta66 4.69 7.82 10.19; Ta67 4.73 10.81 10.21; Ta70 7.73 7.69 10.34; N81 6.14 6.25 10.50; N82 6.23 9.29 10.55; N83 6.07 12.42 10.53; N93 3.12 6.19 10.42; N94 3.12 9.33 10.43; N95 3.14 12.40 10.39; H175 7.69 7.49 12.13"}, "notes_on_the_results": {"doubts": ["The program warned of the electronic state or energy of the path's start (unconfirmed state).", "The program warned of the electronic state or energy of the saddle (unconfirmed state).", "The program warned of the electronic state or energy of the path's end (unconfirmed state).", "The program warned of the electronic state or energy of the adsorbed complex (unconfirmed state)."]}}], "rates": {"about": "Rates are by transition-state theory, from each named method's energies on r²SCAN+rVV10's structures, with a value for each temperature. The spread is the range of the methods' logarithms. rev-vdW-DF2 and optB88-vdW are close kin, so their agreement shows little. Gases are ideal, with their translation, rigid rotation, symmetry number and spin. Calculated vibrations are r²SCAN+rVV10's harmonic ones, of the whole molecule and of the surface's light atoms that it engages. A small imaginary one counts as real, and any under 50 cm⁻¹ is raised to that. Every site is taken to cover 0.2 nm², to match the calculated one, to ignore its neighbours and to trap each molecule that strikes it while it's empty. Desorption follows from that by detailed balance. “At once” marks a constant over kT/h, about 10¹³ s⁻¹, where this theory fails and no spread is given. A reaction's rate is how fast an unreacted site is converted for good, if that were its only reaction. A layer's group that leaves as a molecule counts as lost only once it's in the gas. The rate includes the wait for a molecule, so it can't exceed the collisions, and methods that all reach that limit may still differ on the barrier. Tunnelling, other conformers and a weakly bound molecule's free gliding are left out, so the spread isn't the whole error. These are single steps on an ideal face, and not rates of growth.", "celsius": [150, 250, 350, 450], "gas_pressure_Pa": 10, "log10_collisions_with_a_site_per_second": [5.3, 5.2, 5.2, 5.1], "the_whole_molecule": {"vibrations": "calculated", "entropy_of_adsorption_J_per_mol_K_at_250_C_and_1_bar": -118, "desorption": {"log10_rate_constant_per_second": {"r²SCAN+rVV10": ["at once", "at once", "at once", "at once"], "rev-vdW-DF2": ["at once", "at once", "at once", "at once"], "optB88-vdW": ["at once", "at once", "at once", "at once"]}}, "log10_share_of_sites_taken_if_it_did_not_react": {"r²SCAN+rVV10": [-7.9, -8.3, -8.6, -8.8], "rev-vdW-DF2": [-8.7, -9.0, -9.2, -9.3], "optB88-vdW": [-8.8, -9.1, -9.2, -9.4], "spread": [0.9, 0.8, 0.6, 0.6]}}, "reactions": [{"equation": "C₆H₆N* + H₂ → aniline + H*", "vibrations": "calculated", "over_its_transition_state_from_the_bound_molecule": {"log10_prefactor_per_second_at_250_C": 12.5, "arrhenius_activation_energy_eV_at_250_C": {"r²SCAN+rVV10": 0.64, "rev-vdW-DF2": 0.51, "optB88-vdW": 0.59}, "log10_rate_constant_per_second": {"r²SCAN+rVV10": [4.9, 6.4, 7.4, 8.1], "rev-vdW-DF2": [6.4, 7.6, 8.4, 9.0], "optB88-vdW": [5.5, 6.8, 7.7, 8.4], "spread": [1.5, 1.2, 1.0, 0.9]}}, "log10_reverse_rate_constant_per_second": {"r²SCAN+rVV10": [2.0, 4.1, 5.5, 6.5], "rev-vdW-DF2": [3.1, 5.0, 6.3, 7.2], "optB88-vdW": [2.1, 4.2, 5.6, 6.6], "spread": [1.1, 0.9, 0.8, 0.7]}, "desorption_of_its_by_product": {"log10_prefactor_per_second_at_250_C": 18.8, "arrhenius_activation_energy_eV_at_250_C": {"r²SCAN+rVV10": 1.98, "rev-vdW-DF2": 1.72, "optB88-vdW": 1.92}, "log10_rate_constant_per_second": {"r²SCAN+rVV10": [-4.8, -0.2, 2.8, 5.0], "rev-vdW-DF2": [-1.7, 2.2, 4.9, 6.8], "optB88-vdW": [-4.1, 0.3, 3.3, 5.4], "spread": [3.1, 2.4, 2.1, 1.8]}}, "log10_chance_that_a_colliding_molecule_reacts_before_it_leaves": {"r²SCAN+rVV10": [-15.0, -11.5, -9.1, -7.4], "rev-vdW-DF2": [-12.3, -9.3, -7.3, -6.0], "optB88-vdW": [-14.8, -11.3, -9.0, -7.3], "spread": [2.7, 2.2, 1.8, 1.4]}, "log10_rate_per_site_per_second": {"r²SCAN+rVV10": [-9.7, -6.3, -3.9, -2.3], "rev-vdW-DF2": [-7.1, -4.1, -2.2, -0.9], "optB88-vdW": [-9.5, -6.1, -3.8, -2.2], "spread": [2.6, 2.2, 1.7, 1.4]}}]}, "notes_on_the_results": {"doubts": ["The program warned of the electronic state or energy of the bound molecule (unconfirmed state)."]}, "run_times": ["r²SCAN+rVV10 relaxation, with the learned potential PET-MAD choosing the steps, 6 runs (162 to 176 atoms): 1,803 to 2,788 s each on 32 vCPUs (AMD EPYC, Intel Xeon).", "r²SCAN+rVV10 single point, with a search for lower electronic states, 9 runs (162 to 176 atoms): 1,720 to 4,611 s each on 32 vCPUs (AMD EPYC, Intel Xeon).", "r²SCAN+rVV10 relaxation of a molecule in the DFT code, with the learned potential PET-MAD choosing the steps, 2 runs (2 to 14 atoms): 15 to 60 s each on 8 vCPUs (AMD EPYC, Intel Xeon).", "r²SCAN+rVV10 single point of a molecule in the DFT code, with a search for lower electronic states, 2 runs (2 to 14 atoms): 15 to 93 s each on 8 vCPUs (AMD EPYC, Intel Xeon).", "search for the step's paths with the learned potential PET-MAD and D3(BJ) (176 atoms): 4,947 s on 32 vCPUs (AMD EPYC).", "r²SCAN+rVV10 search for saddles and their ends in the DFT code, with the learned potential PET-MAD choosing the steps (176 atoms): 19,273 s on 32 vCPUs (AMD EPYC).", "anneals by molecular dynamics, and relaxations with a learned potential, and not DFT (162 atoms): 33 s on one shared H100.", "rev-vdW-DF2 single point of a molecule in the DFT code, with a search for lower electronic states, 2 runs (2 to 14 atoms): 9 to 19 s each on 8 vCPUs (AMD EPYC).", "optB88-vdW single point of a molecule in the DFT code, with a search for lower electronic states, 2 runs (2 to 14 atoms): 10 to 19 s each on 8 vCPUs (AMD EPYC).", "RPBE single point of a molecule in the DFT code, with a search for lower electronic states, 2 runs (2 to 14 atoms): 5 to 11 s each on 8 vCPUs (AMD EPYC).", "rev-vdW-DF2 single point, with a search for lower electronic states (174 atoms): 1,216 s on 32 vCPUs (AMD EPYC).", "optB88-vdW single point, with a search for lower electronic states (174 atoms): 1,928 s on 32 vCPUs (Intel Xeon).", "RPBE single point, with a search for lower electronic states (174 atoms): 4,376 s on 32 vCPUs (Intel Xeon).", "rev-vdW-DF2 single points on 4 structures in the DFT code, with a search for lower electronic states (176 atoms): 4,733 s on 32 vCPUs (AMD EPYC).", "optB88-vdW single points on 4 structures in the DFT code, with a search for lower electronic states (176 atoms): 5,555 s on 32 vCPUs (AMD EPYC).", "RPBE single points on 4 structures in the DFT code, with a search for lower electronic states (176 atoms): 6,911 s on 32 vCPUs (Intel Xeon).", "r²SCAN+rVV10 force constants by finite differences in the DFT code, 7 runs (162 to 176 atoms): 1,396 to 9,539 s each on 32 vCPUs (AMD EPYC, Intel Xeon).", "r²SCAN+rVV10 force constants by finite differences in the DFT code, 2 runs (2 to 14 atoms): 29 to 404 s each on 8 vCPUs (AMD EPYC)."]}